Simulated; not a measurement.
{"formula": "PtO2", "space_group": "Pa-3", "property": "Bader charges", "method": {"name": "r²SCAN, with Bader's analysis of the density", "program": "our DFT code", "known_error": "In our tests on over 100 crystals, our DFT code's and VASP's mean charges of an element differed by 0.01 e in the median, and by about 0.3 e at most, in perchlorates, where our DFT code's match a calculation with all the electrons."}, "notes": ["A Bader charge is not an oxidation state: in a salt it's usually smaller, and in an alloy it also counts how the atoms share the space.", "Our own script averages the atoms' charges, and gives any maximum of the density on a bond between two like atoms of a non-metal or metalloid to those atoms.", "The values leave out spin–orbit coupling.", "The remaining notes are on the crystal's structure and ground state.", "A real form can lie above another if it is made at high pressure or temperature. DFT can also misrank two forms, as r²SCAN puts rutile above anatase, and hcp Co above bcc."], "caution": "The crystal's structure or ground state is in some doubt; see the notes after the results.", "values": {"mean_charges_e": {"Pt": 1.72, "O": -0.86}, "mean_basin_volumes_Å3": {"Pt": 11.8, "O": 9.0}}, "structure": {"cell": {"a": 4.919}, "sites": [["Pt", "4a", 0, 0, 0], ["O", "8c", 0.3443, 0.3443, 0.3443]], "relaxed_in": "r²SCAN", "starting_structure": "a calculated one from the Materials Project"}, "ground_state": {"method": "r²SCAN", "program": "our DFT code", "energy_above_hull_meV_per_atom": 54, "magnetic_order": "none"}, "notes_on_the_results": {"notes": ["The remaining notes are on the crystal's structure and ground state.", "The crystal lies 54 meV per atom above another structure of this formula, a measured one (COD 1530633) in space group Pnnm.", "In r²SCAN, a gap as narrow as this crystal's is often half the real one, or less."]}, "run_times": {"this_property": ["Our DFT code, r²SCAN single point with Bader charges (12 atoms, 686 k-points): 7 s on 4 vCPUs (AMD EPYC)."]}}